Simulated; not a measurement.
{"formula": "MgTe", "space_group": "P6_3mc", "property": "relaxed structure and ground state", "method": {"name": "optB86b-vdW", "program": "VASP 6.6.1", "in_general": "The crystal is relaxed with density functional theory in VASP, a plane-wave PAW code, using optB86b-vdW, a nonlocal van der Waals functional, with spin. DFT starts from a learned potential's guess (PET-MAD or PET-OMat) where that lies near the starting structure, and from the starting structure too where the guess goes far. A few collinear magnetic orders are tried wherever a moment survives, and the relaxation keeps the starting symmetry unless such an order lowers it. All this is at 0 K, for perfectly ordered crystals, without zero-point energy, spin–orbit coupling or a Hubbard U. VASP gives the energies, forces and stresses, and our own optimiser moves the atoms and the cell, with the stress corrected for the finite cutoff.", "caveats": ["Spin–orbit coupling, which is left out, may narrow this gap. In our tests on 257 tellurides, pooled over methods from PBE and r²SCAN to hybrids and G₀W₀, it took 0.2 eV off the gap in the median, and up to 0.6."]}, "structure": {"cell": {"a": 4.587, "c": 7.446}, "sites": [["Mg", "2b", "1/3", "2/3", 0], ["Te", "2b", "1/3", "2/3", 0.3768]], "relaxed_in": "optB86b-vdW", "starting_structure": "a measured one from the Crystallography Open Database", "before_relaxation": {"space_group": "P6_3mc", "cell": {"a": 4.54, "c": 7.395}, "sites": [["Mg", "2b", "1/3", "2/3", 0], ["Te", "2b", "1/3", "2/3", 0.37]]}}, "values": {"volume_Å3_per_atom": 33.92, "density_g_per_cm3": 3.72, "formation_energy_eV_per_atom": -0.874, "band_gap_eV": 2.42, "least_direct_gap_eV": 2.42, "magnetic_order": "none"}, "measured": ["Measured at an unlisted temperature: a = 4.540 Å and c = 7.395 Å (Klemm and Wahl, Zeitschrift für anorganische und allgemeine Chemie 266, 289, 1951; COD 1538744). The relaxed volume is 2.8% larger. In the measured cell, the relaxed fractional coordinates put every atom within 0.03 Å of its measured place."], "notes_on_the_results": {"notes": ["Relaxed MgTe: space group P6_3mc, 4 atoms in the primitive cell, 33.92 Å³ per atom, 3.72 g/cm³", "Neighbours: Mg has 4 Te (3 at 2.80 and 1 at 2.81 Å) [MgTe₄ tetrahedron]. Te has 4 Mg (3 at 2.80 and 1 at 2.81 Å).", "Formation energy: −0.874 eV per atom, from hcp Mg (space group P6_3/mmc) and trigonal Te (space group P3_121).", "Magnetism: no moments survive from a start with parallel spins.", "Band gap (optB86b-vdW): 2.42 eV, direct, at Γ. Spin–orbit coupling, which is left out, may narrow this gap. In our tests on 257 tellurides, pooled over methods from PBE and r²SCAN to hybrids and G₀W₀, it took 0.2 eV off the gap in the median, and up to 0.6."]}, "run_times": {"this_calculation": ["VASP, optB86b-vdW single point, 2 runs (4 atoms): 22 s (48 k-points, spin-polarised, light settings) and 25 s (196 k-points) on 16 vCPUs.", "The learned potential PET-OMat, finite-difference Hessian to precondition DFT's relaxation (4 atoms): 9 s on 4 vCPUs (Intel Xeon).", "VASP, optB86b-vdW relaxation (4 atoms, 48 k-points, 3 steps): 68 s on 16 vCPUs (AMD EPYC).", "VASP, optB86b-vdW single point with band energies (4 atoms, 75 k-points, bands at 63 k-points): 28 s on 16 vCPUs (AMD EPYC).", "Together these used 39 vCPU-minutes."]}}